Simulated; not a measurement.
{"formula": "Ba2Si5N8", "space_group": "Pmn2_1", "property": "lattice thermal conductivity", "of": {"temperature_K": 600}, "method": {"name": "the phonons' Boltzmann equation with three-phonon, four-phonon and isotope scattering, and wave-like tunnelling between branches, on forces from r²SCAN", "program": "The DFT code, phono3py 4.13 and FourPhonon 1.3, with our own scripts for the force constants", "known_error": "In our test of r²SCAN near 300 K on 44 crystals that are bonded in three dimensions, it lay typically 13% above single crystals' measured values and 50% above polycrystals', and one in ten was off by a factor of 2."}, "notes": ["The crystal is taken as perfectly ordered, and any mixing of its elements on one kind of site, as in a solid solution, would usually lower the conductivity, and greatly if their masses differ widely.", "The conductivity is a mean over directions, for the perfect lattice as it is at 0 K, whether or not that survives to this temperature.", "The force constants were fitted to the forces in 70 randomly displaced supercells, with Born charges found by perturbation theory with r²SCAN.", "The strongest bonds set the cubic forces' share, which says little of a loosely held atom.", "The carriers' medians are weighted by the heat that each mode carries, and that of the free path needn't be the product of the other two. These medians follow whichever modes still carry the heat, so more scattering can raise them.", "Branches are counted from the lowest at each wavevector.", "The phonons' mesh has 175 wavevectors, and a listed mode's share of the heat is that of all its equivalent wavevectors together. The modes nearest Γ also stand for the longer waves that the mesh misses, so their shares, and those of the lowest frequencies, depend on the mesh.", "Tunnelling between branches is in the conductivity, and is left out of the shares of the heat and of the medians.", "The grains' walls are taken to scatter every phonon. The values by axis within one grain have the bulk crystal's tunnelling.", "An element's sites are numbered in the order in which the structure lists them.", "Wavevectors q are in the reciprocal axes of the conventional cell.", "The remaining notes are on the crystal's structure and ground state.", "The gap in r²SCAN is typically 20 to 30% too narrow, by our tests."], "structure": {"cell": {"a": 5.784, "b": 6.968, "c": 9.387}, "sites": [["Ba", "2a", 0, 0.1201, 0], ["Ba", "2a", 0, 0.1442, 0.3676], ["Si", "2a", 0, 0.5804, 0.9072], ["Si", "2a", 0, 0.6001, 0.4712], ["Si", "2a", 0, 0.9475, 0.6903], ["Si", "4b", 0.2493, 0.6639, 0.1887], ["N", "2a", 0, 0.4235, 0.6031], ["N", "2a", 0, 0.5818, 0.0973], ["N", "2a", 0, 0.8014, 0.8386], ["N", "2a", 0, 0.8242, 0.5327], ["N", "4b", 0.2383, 0.0947, 0.6982], ["N", "4b", 0.2469, 0.554, 0.3611]], "relaxed_in": "r²SCAN", "starting_structure": "a calculated one from the Materials Project"}, "values": {"conductivity_W_per_m_K": 5.1, "conductivity_by_axis_W_per_m_K": {"a": 5.7, "b": 4.1, "c": 5.5}, "isotopically_pure_conductivity_W_per_m_K": 5.2, "conductivity_in_100_nm_grains_W_per_m_K": 3.7, "conductivity_by_axis_within_one_100_nm_grain_W_per_m_K": {"a": 4.3, "b": 3.1, "c": 3.8}, "frequency_below_which_heat_is_carried_in_100_nm_grains_cm-1": {"50%": 213, "90%": 611}, "percent_of_heat_by_the_lowest_three_branches_in_100_nm_grains": 36, "lattice_thermal_diffusivity_mm2_per_s": 1.8, "isochoric_heat_capacity_MJ_per_m3_K": 2.82, "heat_carriers": {"median_free_path_nm": 26, "median_speed_km_per_s": 3.4, "median_lifetime_ps": 9.5, "percent_of_heat_capacity_that_carries_half_the_heat": 0.53}, "frequency_below_which_heat_is_carried_cm-1": {"50%": 73, "90%": 545}, "percent_of_heat_by_frequency_cm-1": {"0 to 100": 58, "100 to 200": 6, "200 to 300": 9, "300 to 400": 8, "400 to 500": 7, "500 to 600": 4, "600 to 700": 3, "over 700": 4}, "percent_of_heat_by_branch": {"1": 24, "2": 20, "3": 11, "4": 1, "5": 1, "6": 1, "7 to 90": 42}, "modes_that_carry_the_most_heat": [{"branch": 1, "at": "q = (0, 0, 1/5)", "equivalent_wavevectors": 2, "frequency_cm-1": 33, "speed_km_per_s": 4.2, "lifetime_ps": 90, "percent_of_heat": 6.8}, {"branch": 1, "at": "q = (0, 1/5, 0)", "equivalent_wavevectors": 2, "frequency_cm-1": 42, "speed_km_per_s": 4.1, "lifetime_ps": 40, "percent_of_heat": 4.2}, {"branch": 2, "at": "q = (1/7, 0, 0)", "equivalent_wavevectors": 2, "frequency_cm-1": 37, "speed_km_per_s": 3.9, "lifetime_ps": 53, "percent_of_heat": 4.2}, {"branch": 1, "at": "q = (1/7, 0, 0)", "equivalent_wavevectors": 2, "frequency_cm-1": 36, "speed_km_per_s": 4.1, "lifetime_ps": 42, "percent_of_heat": 3.8}, {"branch": 2, "at": "q = (0, 0, 1/5)", "equivalent_wavevectors": 2, "frequency_cm-1": 34, "speed_km_per_s": 4.5, "lifetime_ps": 43, "percent_of_heat": 3.7}, {"branch": 3, "at": "q = (1/7, 0, 0)", "equivalent_wavevectors": 2, "frequency_cm-1": 66, "speed_km_per_s": 6.4, "lifetime_ps": 15, "percent_of_heat": 3.2}, {"branch": 3, "at": "q = (0, 0, 1/5)", "equivalent_wavevectors": 2, "frequency_cm-1": 54, "speed_km_per_s": 6.3, "lifetime_ps": 19, "percent_of_heat": 3.1}, {"branch": 2, "at": "q = (0, 1/5, 1/5)", "equivalent_wavevectors": 4, "frequency_cm-1": 50, "speed_km_per_s": 3.4, "lifetime_ps": 22, "percent_of_heat": 2.6}], "heat_capacity_weighted_anharmonic_linewidth_percent_of_frequency": 1.5, "cubic_forces_at_classical_thermal_displacements_percent_of_harmonic": 17, "four_phonon_percent_of_heat_carrying_phonons_scattering": 8, "tunnelling_percent_of_conductivity": 15}, "ground_state": {"method": "r²SCAN", "program": "dft", "energy_above_hull_meV_per_atom": 0, "magnetic_order": "none"}, "notes_on_the_results": {"notes": ["The conductivity would be 7% higher without four-phonon scattering, and unchanged in the relaxation-time approximation.", "Our own correction for the longest sound waves, which phono3py's mesh samples poorly, gives 15% of the conductivity.", "Tunnelling isn't calculated again for the mean values without four-phonon scattering, with one isotope of each element and in grains, but is held at 0.76 W/(m K).", "By the fitted force constants, the lowest optical mode at Γ is 81 cm⁻¹, moving the atoms mostly along b, with 88% of its kinetic energy on Ba (55% on Ba2 and 33% on Ba1); and the lowest mode of the waves that double the cell, at q = (0, 1/2, 0), is 63 cm⁻¹, with 93% of its kinetic energy on Ba (56% on Ba2 and 36% on Ba1).", "A separate calculation of its harmonic spectrum, by frozen waves, found no imaginary mode at its own wavevectors."]}, "run_times": {"this_property": ["Drawing of randomly displaced supercells: 4 s on 4 vCPUs (Intel Xeon).", "r²SCAN single point, 74 runs: from 7 s (150 atoms, 1 k-point) to 36 s (150 atoms, 6 k-points) on 16 vCPUs (AMD EPYC), summing to 21 min.", "r²SCAN DFPT permittivity and Born charges with their ground state (30 atoms, 24 k-points, further k-points of its own for the field's response): 30 s on 16 vCPUs (AMD EPYC).", "phono3py and FourPhonon, phonon Boltzmann transport with three-phonon scattering and randomly sampled four-phonon processes, after a fit of force constants to given forces (30 atoms, 175 three-phonon q-points): 9.1 min on 16 vCPUs (AMD EPYC).", "Together these used 8.2 vCPU-hours."]}}